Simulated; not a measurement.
{"formula": "LaCuOS", "space_group": "P4/nmm", "property": "relaxed structure and ground state", "method": {"name": "BLYP", "program": "dft", "in_general": "The crystal is relaxed with density functional theory in a plane-wave PAW code, using BLYP, a GGA functional, with spin. DFT starts from a learned potential's guess (PET-MAD or PET-OMat) where that lies near the starting structure, and from the starting structure too where the guess goes far. A few collinear magnetic orders are tried wherever a moment survives, and the relaxation keeps the starting symmetry unless such an order lowers it. All this is at 0 K, for perfectly ordered crystals, without zero-point energy, spin–orbit coupling, a Hubbard U or long-range dispersion forces."}, "values": {"volume_Å3_per_atom": 18.22, "density_g_per_cm3": 5.71, "formation_energy_eV_per_atom": -2.1, "band_gap_eV": 1.59, "least_direct_gap_eV": 1.59, "magnetic_order": "none"}, "structure": {"origin_choice": 2, "cell": {"a": 4.068, "c": 8.81}, "sites": [["La", "2c", 0.25, 0.25, 0.3559], ["Cu", "2a", 0.75, 0.25, 0], ["O", "2b", 0.75, 0.25, 0.5], ["S", "2c", 0.25, 0.25, 0.84]], "relaxed_in": "BLYP", "starting_structure": "a measured one from the Crystallography Open Database", "before_relaxation": {"space_group": "P4/nmm", "origin_choice": 2, "cell": {"a": 3.996, "c": 8.517}, "sites": [["La", "2c", 0.25, 0.25, 0.3522], ["Cu", "2a", 0.75, 0.25, 0], ["O", "2b", 0.75, 0.25, 0.5], ["S", "2c", 0.25, 0.25, 0.839]]}}, "measured": ["Measured at an unlisted temperature: a = 3.996 Å and c = 8.517 Å (Ueda and Hosono, Thin Solid Films 411, 115, 2002; COD 1532334). The relaxed volume is 7.2% larger. In the measured cell, the relaxed fractional coordinates put every atom within 0.04 Å of its measured place."], "notes_on_the_results": {"notes": ["Relaxed LaCuOS: space group P4/nmm, 8 atoms in the primitive cell, 18.22 Å³ per atom, 5.71 g/cm³", "Neighbours: La has 4 O at 2.40 Å and 4 S at 3.35 Å. Cu has 4 S at 2.47 Å and 4 Cu at 2.88 Å [CuS₄ tetrahedron]. O has 4 La at 2.40 Å. S has 4 Cu at 2.47 Å and 4 La at 3.35 Å. The shortest La–Cu distance is 3.74 Å and La–La 3.84 Å.", "Formation energy: −2.100 eV per atom, from double hcp La (space group P6_3/mmc), fcc Cu (space group Fm-3m), O₂ molecules and orthorhombic S₈ (space group Fddd).", "Magnetism: no moments survive from a start with parallel spins.", "Band gap (BLYP): 1.59 eV, direct, at Γ."]}, "run_times": {"this_calculation": ["BLYP single point, 2 runs (8 atoms): 6 s (64 k-points, spin-polarised) and 10 s (294 k-points) on 4 vCPUs (Intel Xeon).", "BLYP relaxation (8 atoms, 64 k-points, 7 steps): 9 s on 4 vCPUs (Intel Xeon).", "BLYP single point with band energies, 2 runs (8 atoms, 64 k-points): 6 s (bands at 3 k-points) and 7 s (bands at 63 k-points) on 4 vCPUs (Intel Xeon).", "Together these used 2.5 vCPU-minutes."]}}